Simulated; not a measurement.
{"formula": "Hf3TaSb", "space_group": "C2/m", "property": "Mössbauer parameters", "of": {"nucleus": "121Sb"}, "method": {"name": "r²SCAN", "program": "dft", "known_error": "In our tests its isomer shifts missed 16 measured ones by 0.5 mm/s on average, and its quadrupole couplings missed 83 measured ones of various elements, three of them Sb's, by 10% in the median."}, "notes": ["The parameters are for atoms at rest. Velocities are for the γ ray of 37.13 keV. The coupling is eQVzz, for the ground level's tabulated quadrupole moment Q of −543 mb (Stone, IAEA, INDC(NDS)-0833, 2021).", "The isomer shift is against InSb, from the density at the nucleus by a straight line that is fitted to the measured shifts of 16 sites. In our tests that line put InSb itself at +0.47 mm/s, and not at zero. How well it ranks similar crystals hasn't been tested.", "Spin–orbit coupling is left out, which can move the gradients at and beside Hf, Ta and Sb. In our tests it moved some heavy elements' by next to nothing, and Bi's in Bi₂Se₃ by over half."], "structure": {"cell": {"a": 16.222, "b": 3.62, "c": 7.323, "beta": 103.32}, "sites": [["Hf", "4i", 0.0989, 0, 0.0423], ["Hf", "4i", 0.0998, 0, 0.5581], ["Hf", "4i", 0.2959, 0, 0.6604], ["Ta", "4i", 0.3002, 0, 0.1368], ["Sb", "4i", 0.4966, 0, 0.7477]], "relaxed_in": "r²SCAN", "starting_structure": "a calculated one from the Alexandria database"}, "values": {"sites": {"Sb": {"isomer_shift_mm_per_s": 2.25, "quadrupole_coupling_mm_per_s": -4.64, "Vzz_1e21_V_per_m2": 10.6, "asymmetry": 0.1, "Vzz_axis": "along its bonds to Hf and Ta"}}}, "ground_state": {"method": "r²SCAN", "program": "dft", "energy_above_hull_meV_per_atom": 102, "magnetic_order": "none"}, "notes_on_the_results": {"notes": ["By Löwdin's projections, Sb's valence shell holds 1.44 s and 3.70 p electrons, of which the p orbital along the axis of Vzz holds 1.19 electrons, and the two across it 1.25 each on average. These counts move charge from anions to cations, so they compare only between sites with like neighbours, and to about 0.03 electron. In our tests an imbalance of under 0.2 electron followed the gradient poorly. In a few test crystals an s electron was worth about −19 mm/s of shift, and a p electron +1."]}, "run_times": {"this_property": ["r²SCAN single point with electric field gradients, 2 runs (10 atoms): 38 s (972 k-points) and 1.9 min (2,112 k-points) on 16 vCPUs (Intel Xeon).", "r²SCAN single point (10 atoms, 450 k-points): 18 s on 16 vCPUs (AMD EPYC).", "Together these used 46 vCPU-minutes."]}}